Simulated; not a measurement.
{"formula": "CuO", "space_group": "P4_2/mmc", "property": "the optical frequencies, with the atoms that move in each", "method": {"name": "lattice dynamics at Γ, starting from the crystal as relaxed in AM05", "program": "VASP 6.6.1", "run_in": "AM05", "as_run": ["VASP calculated the vibrations at Γ from displacements in AM05, for the relaxed crystal."], "in_general": "The harmonic frequencies at the zone centre of the primitive cell are calculated in the ground state's own method and magnetic order, for a metal or an insulator. They leave out the longitudinal shift, anharmonicity and the rest of the zone, so they can't show that a crystal is stable. Against 15 or more crystals' measurements, r²SCAN's and HSE06's highest frequency was typically 2 or 3% off, more if soft. Our DFT code gives the force constants, or VASP the forces on displaced atoms, from which our own scripts take them. The scripts impose the crystal's symmetry and the acoustic sum rule, and find the modes."}, "notes": ["VASP calculated the vibrations at Γ from displacements in AM05, for the relaxed crystal."], "structure": {"cell": {"a": 2.904, "c": 5.093}, "sites": [["Cu", "2c", 0, 0.5, 0], ["O", "2e", 0, 0, 0.25]], "relaxed_in": "AM05", "starting_structure": "a measured one from the Crystallography Open Database"}, "values": {"lowest_optical_vibration_at_Γ_in_cm⁻¹": 175, "highest_vibration_at_Γ_without_the_longitudinal_shift_in_cm⁻¹": 539}, "notes_on_the_results": {"notes": ["Optical vibrations at Γ in cm⁻¹, each with the element that has the largest share of its kinetic energy: 175 (×2, 94% Cu), 291 (100% Cu), 306 (×2, 100% O), 475 (×2, 74% O), 511 (80% O), 539 (100% O).", "Each element's frequency in cm⁻¹, if one of its atoms moved in every primitive cell, all in step, with the other atoms held, as a root mean square over sites and directions: Cu 229 and O 413. That leaves out the forces between an atom and its own copies, the nearest 2.9 Å away, so an atom that moved alone could be far faster. The root mean square of all the frequencies at Γ, with the three acoustic ones as zero, is 334 cm⁻¹."]}, "run_times": {"this_calculation": ["VASP, AM05 forces in one displaced cell for Γ phonons, 12 runs (4 atoms, 4,608 k-points): 3.9 to 15 min each on 16 vCPUs, summing to 1.7 h."]}}